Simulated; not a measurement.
{"formula": "LaRhSi2", "space_group": "Cmcm", "property": "relaxed structure and formation energy", "method": {"name": "r²SCAN", "program": "dft", "known_error": "On alloys and other crystals with few anions or none in our tests, it missed measured formation enthalpies by 0.05 eV per atom and volumes by 1.5% on average."}, "notes": ["A learned potential took the relaxation's first steps, and DFT finished it. No distortion of lower symmetry was looked for, except any that an order of spins or orbitals brings, so the crystal may be unstable against one.", "The hull is built from a list of measured and predicted phases of these elements, in the same method. Most of those were relaxed by a learned potential and then loosely by DFT, which in a few left the potential's cell as it was.", "In our tests the cohesive energies of 22 transition metals missed by 0.4 eV per atom on average, and a compound carries its elements' errors in proportion.", "The states at the Fermi level are averaged over about 0.1 eV.", "A label such as Si1 counts that element's sites, in the structure's order.", "The formation energy is relative to double hcp La, fcc Rh and diamond Si."], "structure": {"cell": {"a": 4.339, "b": 16.952, "c": 4.204}, "sites": [["La", "4c", 0, 0.1058, 0.25], ["Rh", "4c", 0, 0.3192, 0.25], ["Si", "4c", 0, 0.4598, 0.25], ["Si", "4c", 0, 0.7505, 0.25]], "relaxed_in": "r²SCAN", "before_relaxation": {"source": "a calculated one from the Open Quantum Materials Database", "space_group": "Cmcm", "cell": {"a": 4.334, "b": 16.983, "c": 4.223}, "sites": [["La", "4c", 0, 0.1055, 0.25], ["Rh", "4c", 0, 0.3195, 0.25], ["Si", "4c", 0, 0.4608, 0.25], ["Si", "4c", 0, 0.7507, 0.25]]}}, "values": {"formation_energy_eV_per_atom": -0.989, "energy_above_hull_meV_per_atom": 5, "cohesive_energy_eV_per_atom": 5.67, "band_gap_eV": 0.0, "states_at_fermi_level_per_eV_per_atom": 0.48, "unenhanced_sommerfeld_coefficient_mJ_per_K2_per_mol_of_atoms": 1.13, "density_g_per_cm3": 6.4, "volume_Å3_per_atom": 19.33, "magnetic_order": "none", "dimensions_of_bonding": 3, "is_polar": false, "nearest_neighbours_Å": {"Rh–Si": 2.38, "La–Si": 3.22}, "neighbours": {"La": "10 Si (6 at 3.22, 2 at 3.28 and 2 at 3.29 Å) and 4 Rh at 3.28 Å", "Rh": "5 Si (1 at 2.38, 2 at 2.41 and 2 at 2.46 Å) and 4 La at 3.28 Å", "Si1": "1 Rh at 2.38 Å, 2 Si at 2.50 Å and 6 La (4 at 3.22 and 2 at 3.29 Å)", "Si2": "4 Rh (2 at 2.41 and 2 at 2.46 Å), 4 Si at 3.02 Å and 4 La (2 at 3.22 and 2 at 3.28 Å)"}, "shortest_distances_of_other_pairs_Å": {"Rh–Rh": 3.83}, "lowest_mixture_of_other_formulas": [{"formula": "La2Rh3Si5", "space_group": "Ibam", "share_of_atoms": 0.625, "formation_energy_eV_per_atom": -0.997, "structure_is_from": "the Materials Project"}, {"formula": "La2RhSi3", "space_group": "P6/mmm", "share_of_atoms": 0.375, "formation_energy_eV_per_atom": -0.989, "structure_is_from": "the Materials Project"}], "energy_above_that_mixture_meV_per_atom": 5}, "measured": ["Measured: band gap 0 eV (oC16 (CeNiSi2 type), a metal, no gap)."], "notes_on_the_results": {"notes": ["Another structure of this formula, one built by analogy with a form of LaRuSi₂, in space group P2_1/m, lies 13 meV per atom above the crystal.", "The relaxed crystal is itself among the listed phases, one built by analogy with a form of PrRhSi₂.", "No lower state came from starting with parallel or opposed spins."]}, "run_times": {"relaxation_and_ground_state": ["r²SCAN single point, 8 runs (8 atoms): from 9 s (224 k-points, light settings) to 2.0 min (224 k-points, spin-polarised, light settings) on 4 vCPUs (AMD EPYC), summing to 5.5 min.", "r²SCAN single point, 4 runs (16 atoms, spin-polarised, light settings): from 25 s to 97 s (both of those: 144 k-points) on 16 vCPUs, summing to 3.2 min.", "r²SCAN relaxation, 2 runs (8 atoms, 5 steps): 9 s (280 k-points) and 17 s (540 k-points) on 16 vCPUs (AMD EPYC).", "r²SCAN single point with band energies (8 atoms, 270 k-points, bands at 254 k-points): 5 s on 16 vCPUs (AMD EPYC).", "Together these used 81 vCPU-minutes."]}}